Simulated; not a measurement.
{"formula": "Na4CuO3", "space_group": "Cc", "property": "magnetic ground state among collinear orders", "method": {"name": "r²SCAN", "program": "dft", "known_error": "On insulators without a U in our tests, it told rightly whether a magnet has a net moment or is an antiferromagnet in 124 of 135, missed measured ordered moments by 0.4 μB on average, and gave an order to 9 of 22 that really have none. Its competing phases and elements may have used any of our builds. Put on one zero, their energies agreed within 0.13 meV per atom in nine of ten, but about one magnetic run in fifty ended in another state."}, "notes": ["The moments are spins alone, and a site's is that within a sphere whose radius is about 0.4 of its atom's shortest bond.", "A label such as O1 counts that element's sites, in the structure's order.", "r²SCAN binds monovalent Cu in oxides too weakly against divalent Cu and the metal, by about 0.1 eV for each Cu atom in our test against measurement. So it makes Cu₂O unstable against CuO and Cu, though the real one is stable."], "caution": "Some of these results are doubtful; see the notes after them.", "structure": {"cell": {"a": 11.06, "b": 5.675, "c": 8.034, "beta": 114.13}, "sites": [["Na", "4a", 0, 0.1549, 0], ["Na", "4a", 0.099, 0.2833, 0.7224], ["Na", "4a", 0.1756, 0.1697, 0.404], ["Na", "4a", 0.4032, 0.1501, 0.8128], ["Cu", "4a", 0.271, 0.3581, 0.1224], ["O", "4a", 0.103, 0.4914, 0.9815], ["O", "4a", 0.2203, 0.0532, 0.1615], ["O", "4a", 0.4358, 0.4945, 0.2089]], "relaxed_in": "r²SCAN", "starting_structure": "a calculated one from the Materials Project"}, "values": {"magnetic_order": "ferromagnetic", "kind_of_order_is_decided_in_this_method": false, "net_moment_μB_per_formula_unit": 1.0, "magnetisation_T": 0.1, "site_moments_μB": {"Cu": 0.57, "O1": 0.14, "O2": 0.13, "O3": 0.12}, "list_of_orders": [{"order": "parallel spins", "energy_meV_per_magnetic_atom": 0}, {"order": "spins opposed in none of the Cu–Cu pairs at 4.33 Å, all at 5.48 Å and all at 6.22 Å", "energy_meV_per_magnetic_atom": 0.0}, {"order": "spins opposed in half of the Cu–Cu pairs at 4.33 Å, half at 5.48 Å and all at 6.22 Å", "energy_meV_per_magnetic_atom": 0.1}, {"order": "spins opposed in half of the Cu–Cu pairs at 4.33 Å, half at 5.48 Å and none at 6.22 Å", "energy_meV_per_magnetic_atom": 0.1}, {"order": "spins opposed in all of the Cu–Cu pairs at 4.33 Å, none at 5.48 Å and all at 6.22 Å", "energy_meV_per_magnetic_atom": 0.1}]}, "ground_state": {"method": "r²SCAN", "program": "dft", "energy_above_hull_meV_per_atom": 37}, "notes_on_the_results": {"notes": ["By their coarse meshes of k-points, the list's energies can be several meV off.", "The lowest orders that were compared lie within 1 meV per magnetic atom of each other, so in this method the crystal would order only below about 10 K, if at all, unless other pairs of spins couple more strongly.", "The magnetic order is undecided, since the lowest states are too close to rank with confidence. One of them has opposed spins and no net moment, and the values are for another.", "This is the lowest state found from 11 collinear starts. The list's distances and energies, per Cu, are from rougher runs with fewer k-points, on the structure relaxed from parallel spins. In the rougher runs, an opposed order at +0.1 meV per Cu has a gap in r²SCAN that is 0.13 eV wider than parallel spins'. The list leaves out further states, from +0.1 up.", "Without a U, the gap in r²SCAN of a compound with moments on an open d shell can be several times too narrow."]}}